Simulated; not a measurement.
{"formula": "K2CuIn3Se6", "space_group": "C2/c", "property": "relaxed structure and ground state", "method": {"name": "LDA", "program": "dft", "in_general": "The crystal is relaxed with density functional theory in a plane-wave PAW code, using LDA, the local density approximation, with spin. DFT starts from a learned potential's guess (PET-MAD or PET-OMat) where that lies near the starting structure, and from the starting structure too where the guess goes far. A few collinear magnetic orders are tried wherever a moment survives, and the relaxation keeps the starting symmetry unless such an order lowers it. All this is at 0 K, for perfectly ordered crystals, without zero-point energy, spin–orbit coupling, a Hubbard U or long-range dispersion forces.", "caveats": ["Its PAW files were made for PBE, and in tests two programs' LDA formation energies typically differed by 0.01 eV per atom, and by 0.02 in oxides."]}, "structure": {"cell": {"a": 11.285, "b": 11.288, "c": 20.88, "beta": 98.07}, "sites": [["K", "8f", 0.0624, 0.1689, 0.083], ["K", "8f", 0.1485, 0.4579, 0.4173], ["Cu", "8f", 0.2508, 0.1863, 0.7501], ["In", "4e", 0, 0.063, 0.25], ["In", "4e", 0, 0.5645, 0.25], ["In", "8f", 0.0353, 0.1861, 0.8857], ["In", "8f", 0.2143, 0.4361, 0.6133], ["Se", "8f", 0.0507, 0.3289, 0.537], ["Se", "8f", 0.1031, 0.4189, 0.1787], ["Se", "8f", 0.1277, 0.0586, 0.6801], ["Se", "8f", 0.1402, 0.2086, 0.3212], ["Se", "8f", 0.164, 0.3141, 0.82], ["Se", "8f", 0.1615, 0.0432, 0.963]], "relaxed_in": "LDA", "starting_structure": "a measured one from the Crystallography Open Database", "before_relaxation": {"space_group": "C2/c", "cell": {"a": 11.445, "b": 11.495, "c": 21.263, "beta": 97.68}, "sites": [["K", "8f", 0.0791, 0.1844, 0.0826], ["K", "8f", 0.1632, 0.4406, 0.4174], ["Cu", "8f", 0.2488, 0.1874, 0.75], ["In", "4e", 0, 0.061, 0.25], ["In", "4e", 0, 0.5635, 0.25], ["In", "8f", 0.0342, 0.1876, 0.8851], ["In", "8f", 0.2164, 0.4371, 0.6147], ["Se", "8f", 0.0756, 0.309, 0.5404], ["Se", "8f", 0.1019, 0.4243, 0.1793], ["Se", "8f", 0.1211, 0.058, 0.6795], ["Se", "8f", 0.137, 0.2011, 0.3208], ["Se", "8f", 0.1568, 0.3178, 0.8204], ["Se", "8f", 0.1812, 0.0665, 0.9599]]}}, "values": {"volume_Å3_per_atom": 27.43, "density_g_per_cm3": 4.84, "formation_energy_eV_per_atom": -0.729, "band_gap_eV": 0.7, "least_direct_gap_eV": 0.7, "magnetic_order": "none"}, "measured": ["Measured at an unlisted temperature: a = 11.445 Å, b = 11.495 Å, c = 21.263 Å and β = 97.68° (Ma et al., Inorganic Chemistry, 2003; COD 4313155). The relaxed volume is 5.0% smaller. In the measured cell, the relaxed fractional coordinates put the farthest atom 0.36 Å from its measured place. One K atom's nearest In in the measured crystal lies at 4.05 Å, and in the relaxed one those two lie 3.84 Å apart. Either the calculation or the measurement may be at fault, since published coordinates are often much less sure than the cell."], "notes_on_the_results": {"notes": ["Relaxed K₂CuIn₃Se₆: space group C2/c, 48 atoms in the primitive cell, 27.43 Å³ per atom, 4.84 g/cm³", "Neighbours: K1 and K2 have 7 Se at 3.20 to 3.52 Å. Cu has 4 Se (2 at 2.36 and 2 at 2.38 Å) [CuSe₄ tetrahedron, angles 103 to 120°]. In1, In2, In3 and In4 have 4 Se at 2.57 to 2.60 Å [InSe₄ tetrahedron, angles 102 to 116°]. Se1 and Se6 have 2 In at 2.57 Å (102° apart) and 3 K at 3.20 to 3.52 Å. Se2, Se3, Se4 and Se5 have 1 Cu at 2.36 to 2.38 Å, 2 In at 2.57 to 2.60 Å and 2 K at 3.27 to 3.46 Å. The shortest K–In distance is 3.84 Å, In–In 3.97 Å and Cu–In 3.98 Å.", "Formation energy: −0.729 eV per atom, from bcc K (space group Im-3m), fcc Cu (space group Fm-3m), tetragonal In (space group I4/mmm) and trigonal Se (space group P3_121).", "Magnetism: no moments survive from a start with parallel spins.", "Band gap (LDA): 0.70 eV, direct, at Γ."]}, "run_times": {"this_calculation": ["The learned potential PET-MAD, first guess at the structure, which DFT may not use (48 atoms): 8 s on 4 vCPUs (AMD EPYC).", "LDA single point, 3 runs (48 atoms): from 22 s (32 k-points) to 58 s (64 k-points) on 16 vCPUs, summing to 1.7 min.", "LDA relaxation (48 atoms, 16 k-points, 7 steps): 32 s on 16 vCPUs (AMD EPYC).", "LDA single point with band energies, 2 runs (48 atoms, 18 k-points): 26 s (bands at 5 k-points) and 61 s (bands at 51 k-points) on 16 vCPUs (AMD EPYC).", "Together these used 60 vCPU-minutes."]}}